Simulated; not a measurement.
{"formula": "CsZnInI4", "space_group": "P2_1/m", "property": "relaxed structure and formation energy", "method": {"name": "r²SCAN+rVV10", "program": "our DFT code"}, "notes": ["The values with spin–orbit coupling rest on a further run, with no atom moved. All the others leave it out. In our tests on six compounds, our DFT code and VASP differed by 0.01 eV per atom on average in the coupling's effect on the formation energy.", "The hull is built from a list of measured and predicted phases of these elements, in the same method. Most of those were relaxed by a learned potential and then loosely by DFT, which in a few left the potential's cell as it was.", "A label such as I1 counts that element's sites, in the structure's order.", "The formation energy is relative to bcc Cs, hcp Zn, fcc In and solid I₂.", "Our list of phases has no other structure of this formula, so none was compared.", "The gap of a halide in r²SCAN+rVV10 is typically 25 to 35% too narrow, by our tests.", "With spin–orbit coupling a gap in r²SCAN+rVV10 is usually too narrow, so it needn't be nearer the real one than the gap without."], "structure": {"cell": {"a": 7.031, "b": 8.086, "c": 11.038, "beta": 113.87}, "sites": [["Cs", "2e", 0.2078, 0.25, 0.4174], ["Zn", "2e", 0.6738, 0.25, 0.7967], ["In", "2e", 0.3111, 0.25, 0.9706], ["I", "2e", 0.8807, 0.25, 0.6485], ["I", "2e", 0.8989, 0.25, 0.0508], ["I", "4f", 0.4413, 0.5135, 0.7414]], "relaxed_in": "r²SCAN+rVV10", "before_relaxation": {"source": "a calculated one from the Alexandria database", "space_group": "P2_1/m", "cell": {"a": 7.929, "b": 8.29, "c": 10.498, "beta": 108.9}, "sites": [["Cs", "2e", 0.2346, 0.25, 0.4333], ["Zn", "2e", 0.7075, 0.25, 0.8121], ["In", "2e", 0.2697, 0.25, 0.9527], ["I", "2e", 0.8998, 0.25, 0.6469], ["I", "2e", 0.9103, 0.25, 0.0658], ["I", "4f", 0.4945, 0.5038, 0.7623]]}}, "values": {"formation_energy_eV_per_atom": -0.964, "energy_above_hull_meV_per_atom": 9, "cohesive_energy_eV_per_atom": 2.52, "band_gap_eV": 2.92, "gap_is_direct": false, "least_direct_gap_eV": 2.99, "density_g_per_cm3": 4.75, "volume_Å3_per_atom": 40.99, "magnetic_order": "none", "formation_energy_with_spin_orbit_eV_per_atom": -0.949, "band_gap_with_spin_orbit_eV": 2.81, "least_direct_gap_with_spin_orbit_eV": 2.89, "dimensions_of_bonding": 3, "is_polar": false, "nearest_neighbours_Å": {"Zn–I": 2.59, "In–I": 3.36, "Cs–I": 3.74}, "neighbours": {"Cs": "11 I at 3.74 to 4.59 Å and 1 Zn at 4.14 Å", "Zn": "4 I (1 at 2.59 and 3 at 2.60 Å) [ZnI₄ tetrahedron, angles 108 to 115°]", "In": "7 I at 3.36 to 3.86 Å and 1 Zn at 3.76 Å [2 more I at 4.28 Å]", "I1": "1 Zn at 2.59 Å, 1 In at 3.62 Å (Zn–I–In 81°) and 4 Cs (1 at 4.07, 2 at 4.11 and 1 at 4.37 Å)", "I2": "1 Zn at 2.60 Å, 2 In at 3.36 and 3.86 Å and 1 Cs at 3.74 Å", "I3": "1 Zn at 2.60 Å, 2 In at 3.51 and 3.70 Å and 3 Cs (1 at 3.91, 1 at 4.04 and 1 at 4.59 Å)"}, "lowest_mixture_of_other_formulas": [{"formula": "Cs2ZnI4", "space_group": "P2_1/m", "share_of_atoms": 0.5, "formation_energy_eV_per_atom": -1.361, "structure_is_by_analogy": true}, {"formula": "InI", "space_group": "Cmcm", "share_of_atoms": 0.286, "formation_energy_eV_per_atom": -0.522, "structure_is_from": "the Materials Project"}, {"formula": "ZnI2", "space_group": "I4_1/acd", "share_of_atoms": 0.214, "formation_energy_eV_per_atom": -0.673, "structure_is_from": "the Materials Project"}], "energy_above_that_mixture_meV_per_atom": 9}, "notes_on_the_results": {"notes": ["DFT reaches this structure both by itself and after a learned potential has taken the relaxation's first steps. No distortion of lower symmetry was looked for, except any that an order of spins or orbitals brings, so the crystal may be unstable against one.", "Through its 4 I, Zn shares a face with 1 In, an edge with 1 In, and corners with 2 In. Through its 7 I, In shares a face with 1 Zn, edges with 1 Zn and 2 In, and corners with 2 Zn and 2 In. That count leaves out Cs.", "No moments survive from a start with parallel spins.", "The band gap is indirect, from the zone-boundary point k = (0.5, 0, 0) to a point near k = (0.49, 0.32, 0). At their nearest, the two edges' k-points lie 0.25 Å⁻¹ apart. The least direct gap lies at a point near k = (0.5, 0.25, 0). Here k is in the reciprocal axes of the conventional cell."], "on_the_method": {"known_error": "On compounds with a large volume per atom in our tests, it missed measured formation enthalpies by 0.06 eV per atom and volumes by 1.7% on average. Its competing phases and elements may have used any of our builds. Put on one zero, their energies agreed within 0.13 meV per atom in nine of ten, but about one magnetic run in fifty ended in another state."}}, "run_times": {"relaxation_and_ground_state": ["The learned potential PET-MAD, first guess at the structure, which DFT may not use (14 atoms): 19 s on 4 vCPUs (AMD EPYC).", "Our DFT code, r²SCAN+rVV10 single point (14 atoms, 3×3×3 k-mesh, spin-polarised): 14 s on 16 vCPUs (Intel Xeon).", "Our DFT code, r²SCAN+rVV10 single point, 2 runs (14 atoms): 14 s (12 k-points) and 45 s (16 k-points, spin-polarised) on 4 vCPUs (Intel Xeon).", "Our DFT code, r²SCAN+rVV10 relaxation, 5 runs (14 atoms): from 11 s (12 k-points, 2 steps) to 43 s (3×3×3 k-mesh, 10 steps) on 16 vCPUs (Intel Xeon), summing to 1.8 min.", "Our DFT code, r²SCAN+rVV10 single point with band energies, 5 runs (14 atoms, 24 k-points): from 10 s (bands at 15 k-points) to 24 s (bands at 70 k-points) on 16 vCPUs (Intel Xeon), summing to 87 s.", "Our DFT code, r²SCAN+rVV10+SOC single point with band energies, 2 runs (14 atoms, 12 k-points): 27 s (bands at 13 k-points) and 27 s (with a search for the band edges over many further k-points) on 16 vCPUs (Intel Xeon).", "Together these used 75 vCPU-minutes."]}}